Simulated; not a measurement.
{"material": "amorphous ZrO₂ on Ge", "family": "amorphous insulators on silicon, germanium and other cubic channels", "design": {"channel": "Ge", "host": "Zr", "guest": "Zr", "share": 0.4, "nitrogen": 0}, "what": "one periodic stack of amorphous ZrO₂ and Ge(001), with two interfaces", "formula": "Zr41Ge88O98", "method": "A stack is periodic, with two abrupt interfaces on Ge(001), and has no native oxide, interlayer, hydrogen or fixed charge. The insulator has just enough extra anions to take the electrons of the faces' cut bonds. The insulator was melted and quenched between the faces by the learned potential PET-MAD, with every mass set to 25 u, under restraints that keep the channel whole, its back bonds free of anions, the anions apart and the film unpolarised. Then r²SCAN relaxed it for up to about eight steps at one k-point, with the channel's inner planes held, and lined up the two sides by the potentials at their atoms. The insulator's edges are medians over 6 cells of the glass alone, which PET-MAD quenched and r²SCAN relaxed. They are from PBE0 with 1/ε∞ of exact exchange, in one snapshot of PET-MAD's zero-point and 300 K vibrations. The channel's edges are HSE06's at r²SCAN's lattice, with the valence edge raised as spin–orbit coupling raises r²SCAN's. The code is our DFT code, but for the channel's lattice and spin–orbit shift and the glass's ε∞, which are VASP's.", "check_against_measurements": {"summary": "This method failed its check, against internal photoemission from one group on 12 channels and photoemission from seven groups on silicon. Between channels, a change in the insulator's conduction edge over the channel's valence edge was 0.68 eV off (root mean square), where 0.5 was allowed and predicting no change gives 0.70. A change of insulator was 0.69 eV off for electrons, against 0.64, and 0.87 for holes, against 0.92. Without silica, both were about twice as far off as predicting no change. Against internal photoemission, the conduction edges of insulators other than silica lay 0.5 eV too low on silicon, on average, and 0.5 eV too high on germanium. Barriers for holes were 0.7 eV too high on average, and Al₂O₃'s and HfO₂'s on silicon 0.9 to 2.3 eV too high. Nine of the alloy channels weren't compared, SiGe among them. The channel's gap, which the barrier for electrons subtracts, is unchecked, as are the density, the permittivity and the bonds.", "properties": {}}, "caveats": ["The potential feels no long-range field, and it sets where the ions near the interface end up, and so the interface's dipole. Melting eight pairs again in r²SCAN moved their mean barriers by up to 0.7 eV, and the standard errors leave that out.", "A stack has a gap if r²SCAN gives it over 0.3 eV at its one k-point. The others are averaged in, and the mean is unsound if they are the majority.", "By our own rule, a cell is partly crystallised if its cations' strongest Bragg peak is over half a perfect crystal's. Glassy ones have 0.15 to 0.4 of it, and some lie between.", "The hybrid's gaps of these glasses can miss those of real films by about 2 eV either way. Silica's is 9.9 eV against a measured 8.9 (Afanas'ev and Stesmans, 2000)."], "this_stack": {"electron_barrier_ev": 1.837, "hole_barrier_ev": 2.992, "r2scan_gap_at_one_k_point_ev": 0.959}, "mean_of_all_stacks": {"electron_barrier_ev": 1.911, "hole_barrier_ev": 2.918, "percent_with_a_gap": 100.0}, "partly_crystallised": false, "strongest_bragg_peak_of_the_cations": 0.334, "mean_atom_of_the_channel_faces": {"bonds_to_insulator_anions": 2.25, "bonds_to_insulator_cations": 0.0, "bonds_along_the_face": 0.0, "share_with_under_four_bonds": 0.0}, "largest_force_left_ev_angstrom": 0.067, "quench_ps": 13.8, "structure_from_learned_potential": {"lattice_angstrom": [[11.361, 0.0, 0.0], [0.0, 11.361, 0.0], [0.0, 0.0, 30.509]], "sites_fractional": [["Ge", 0.0255, 0.0386, 0.4682], ["Ge", 0.2352, 0.2456, 0.4667], ["Ge", 0.0206, 0.521, 0.4562], ["Ge", 0.2483, 0.7543, 0.4663], ["Ge", 0.4954, 0.9999, 0.4705], ["Ge", 0.7451, 0.26, 0.4685], ["Ge", 0.5251, 0.5197, 0.468], ["Ge", 0.7235, 0.734, 0.4593], ["Ge", 0.1273, 0.3726, 0.4158], ["Ge", 0.3696, 0.1224, 0.4224], ["Ge", 0.1261, 0.8844, 0.4215], ["Ge", 0.3743, 0.624, 0.4219], ["Ge", 0.6205, 0.3753, 0.4194], ["Ge", 0.8685, 0.1285, 0.4225], ["Ge", 0.6135, 0.88, 0.4182], ["Ge", 0.8691, 0.6256, 0.4161], ["Ge", 0.9959, 0.2478, 0.3733], ["Ge", 0.2511, 0.0016, 0.3731], ["Ge", 0.9993, 0.7557, 0.374], ["Ge", 0.2543, 0.5001, 0.3729], ["Ge", 0.4949, 0.2479, 0.3748], ["Ge", 0.7501, 0.9988, 0.3744], ["Ge", 0.496, 0.7481, 0.3731], ["Ge", 0.7477, 0.4958, 0.3719], ["Ge", 0.125, 0.125, 0.3258], ["Ge", 0.375, 0.375, 0.3258], ["Ge", 0.125, 0.625, 0.3258], ["Ge", 0.375, 0.875, 0.3258], ["Ge", 0.625, 0.125, 0.3258], ["Ge", 0.875, 0.375, 0.3258], ["Ge", 0.625, 0.625, 0.3258], ["Ge", 0.875, 0.875, 0.3258], ["Ge", 0.0, 0.0, 0.2793], ["Ge", 0.25, 0.25, 0.2793], ["Ge", 0.0, 0.5, 0.2793], ["Ge", 0.25, 0.75, 0.2793], ["Ge", 0.5, 0.0, 0.2793], ["Ge", 0.75, 0.25, 0.2793], ["Ge", 0.5, 0.5, 0.2793], ["Ge", 0.75, 0.75, 0.2793], ["Ge", 0.125, 0.375, 0.2327], ["Ge", 0.375, 0.125, 0.2327], ["Ge", 0.125, 0.875, 0.2327], ["Ge", 0.375, 0.625, 0.2327], ["Ge", 0.625, 0.375, 0.2327], ["Ge", 0.875, 0.125, 0.2327], ["Ge", 0.625, 0.875, 0.2327], ["Ge", 0.875, 0.625, 0.2327], ["Ge", 0.0, 0.25, 0.1862], ["Ge", 0.25, 0.0, 0.1862], ["Ge", 0.0, 0.75, 0.1862], ["Ge", 0.25, 0.5, 0.1862], ["Ge", 0.5, 0.25, 0.1862], ["Ge", 0.75, 0.0, 0.1862], ["Ge", 0.5, 0.75, 0.1862], ["Ge", 0.75, 0.5, 0.1862], ["Ge", 0.125, 0.125, 0.1396], ["Ge", 0.375, 0.375, 0.1396], ["Ge", 0.125, 0.625, 0.1396], ["Ge", 0.375, 0.875, 0.1396], ["Ge", 0.625, 0.125, 0.1396], ["Ge", 0.875, 0.375, 0.1396], ["Ge", 0.625, 0.625, 0.1396], ["Ge", 0.875, 0.875, 0.1396], ["Ge", 0.9977, 0.0083, 0.0922], ["Ge", 0.2522, 0.2457, 0.091], ["Ge", 0.9995, 0.5033, 0.0935], ["Ge", 0.2494, 0.7465, 0.0932], ["Ge", 0.4978, 0.0057, 0.0908], ["Ge", 0.7445, 0.2524, 0.0902], ["Ge", 0.4968, 0.5009, 0.0899], ["Ge", 0.7515, 0.7521, 0.0936], ["Ge", 0.1216, 0.3761, 0.0488], ["Ge", 0.3741, 0.1236, 0.0394], ["Ge", 0.1275, 0.8776, 0.0511], ["Ge", 0.3696, 0.6293, 0.0422], ["Ge", 0.6227, 0.3786, 0.0405], ["Ge", 0.8752, 0.1363, 0.043], ["Ge", 0.6303, 0.8818, 0.0483], ["Ge", 0.8868, 0.638, 0.0475], ["Ge", 0.9777, 0.2895, 0.997], ["Ge", 0.261, 0.967, 0.9991], ["Ge", 0.9921, 0.7859, 0.9989], ["Ge", 0.2395, 0.4929, 0.9973], ["Ge", 0.47, 0.2788, 0.9906], ["Ge", 0.7715, 0.9855, 0.001], ["Ge", 0.526, 0.7387, 0.0031], ["Ge", 0.7494, 0.5301, 0.0029], ["O", 0.6572, 0.2778, 0.8568], ["Zr", 0.3211, 0.7778, 0.7259], ["O", 0.3145, 0.3186, 0.5065], ["Zr", 0.0333, 0.2194, 0.7612], ["O", 0.6774, 0.6151, 0.6295], ["Zr", 0.6728, 0.9859, 0.8923], ["O", 0.3021, 0.7043, 0.8547], ["Zr", 0.4106, 0.8138, 0.5451], ["O", 0.2906, 0.1494, 0.9187], ["O", 0.9048, 0.4199, 0.9786], ["O", 0.7381, 0.8352, 0.8803], ["Zr", 0.8958, 0.2816, 0.6478], ["Zr", 0.5249, 0.3912, 0.7543], ["O", 0.4794, 0.0025, 0.5318], ["Zr", 0.5934, 0.6007, 0.5681], ["Zr", 0.3948, 0.79, 0.9096], ["Zr", 0.9533, 0.6803, 0.8285], ["O", 0.3567, 0.6102, 0.7511], ["O", 0.4071, 0.2344, 0.8427], ["Zr", 0.9601, 0.2159, 0.8764], ["O", 0.5194, 0.4556, 0.5207], ["O", 0.394, 0.8532, 0.4792], ["Zr", 0.8716, 0.4065, 0.5404], ["O", 0.174, 0.6631, 0.6126], ["Zr", 0.3708, 0.0913, 0.5938], ["Zr", 0.5751, 0.1462, 0.6703], ["O", 0.3183, 0.4038, 0.8868], ["Zr", 0.0369, 0.037, 0.6758], ["Zr", 0.6254, 0.121, 0.5497], ["O", 0.5806, 0.0512, 0.8304], ["O", 0.6006, 0.505, 0.7158], ["O", 0.185, 0.8355, 0.7701], ["Zr", 0.384, 0.3905, 0.5623], ["O", 0.2245, 0.4804, 0.5655], ["O", 0.2158, 0.1604, 0.5779], ["O", 0.5755, 0.7909, 0.5765], ["O", 0.5509, 0.0406, 0.6139], ["O", 0.6235, 0.6375, 0.489], ["O", 0.651, 0.2765, 0.7628], ["O", 0.1478, 0.4782, 0.9467], ["Zr", 0.6672, 0.6662, 0.8983], ["O", 0.051, 0.5805, 0.874], ["Zr", 0.2633, 0.3233, 0.8186], ["O", 0.1719, 0.6734, 0.7081], ["O", 0.3621, 0.9635, 0.7316], ["O", 0.3223, 0.9141, 0.5897], ["O", 0.8788, 0.366, 0.8903], ["O", 0.5558, 0.7505, 0.9457], ["Zr", 0.0507, 0.1219, 0.5721], ["Zr", 0.3078, 0.2829, 0.6884], ["O", 0.348, 0.3315, 0.756], ["O", 0.3568, 0.7901, 0.6635], ["O", 0.1683, 0.1426, 0.7112], ["O", 0.9443, 0.6787, 0.6776], ["Zr", 0.2278, 0.5633, 0.8871], ["O", 0.7286, 0.0396, 0.6631], ["O", 0.267, 0.9169, 0.8891], ["O", 0.7071, 0.039, 0.953], ["Zr", 0.1605, 0.4708, 0.6297], ["O", 0.3048, 0.3496, 0.6257], ["O", 0.423, 0.642, 0.5522], ["O", 0.8119, 0.0812, 0.8642], ["O", 0.9799, 0.7314, 0.5623], ["O", 0.6929, 0.2681, 0.6467], ["O", 0.8241, 0.4511, 0.6497], ["O", 0.0965, 0.9713, 0.614], ["O", 0.1404, 0.0032, 0.9641], ["Zr", 0.8672, 0.6233, 0.6226], ["O", 0.499, 0.473, 0.815], ["O", 0.9467, 0.2746, 0.5752], ["O", 0.5115, 0.2641, 0.9356], ["O", 0.5228, 0.4623, 0.6046], ["Zr", 0.215, 0.0103, 0.7656], ["O", 0.7422, 0.9948, 0.568], ["O", 0.7768, 0.0105, 0.7819], ["O", 0.9839, 0.0009, 0.5251], ["Zr", 0.4952, 0.9642, 0.7771], ["O", 0.0338, 0.0479, 0.8719], ["O", 0.3494, 0.0049, 0.8123], ["O", 0.7696, 0.539, 0.5587], ["O", 0.0587, 0.3383, 0.6517], ["O", 0.943, 0.113, 0.6265], ["Zr", 0.4236, 0.6386, 0.8133], ["O", 0.9026, 0.8062, 0.7815], ["Zr", 0.5207, 0.3637, 0.8796], ["Zr", 0.9226, 0.5104, 0.9165], ["Zr", 0.1141, 0.6224, 0.5468], ["Zr", 0.7146, 0.1751, 0.8101], ["O", 0.3269, 0.3603, 0.9797], ["Zr", 0.2091, 0.825, 0.632], ["Zr", 0.0235, 0.7676, 0.7267], ["O", 0.1248, 0.6357, 0.4738], ["O", 0.9085, 0.221, 0.8099], ["Zr", 0.7544, 0.9511, 0.7174], ["O", 0.8132, 0.8052, 0.6104], ["O", 0.7972, 0.8092, 0.5013], ["O", 0.1192, 0.1532, 0.4926], ["O", 0.3573, 0.8677, 0.9729], ["O", 0.1101, 0.3728, 0.7697], ["O", 0.2309, 0.7606, 0.5258], ["O", 0.6191, 0.6158, 0.0147], ["Zr", 0.3854, 0.0698, 0.8726], ["O", 0.0357, 0.6191, 0.7736], ["O", 0.1199, 0.3004, 0.8669], ["Zr", 0.6606, 0.887, 0.6244], ["O", 0.6194, 0.1096, 0.4832], ["O", 0.8802, 0.8863, 0.9801], ["O", 0.2281, 0.4494, 0.6933], ["O", 0.3825, 0.1326, 0.6576], ["O", 0.733, 0.2612, 0.529], ["O", 0.7813, 0.5905, 0.9486], ["O", 0.4711, 0.7908, 0.7748], ["Zr", 0.923, 0.9651, 0.82], ["Zr", 0.2084, 0.2947, 0.9265], ["O", 0.4751, 0.2242, 0.5692], ["O", 0.932, 0.1891, 0.7063], ["O", 0.0573, 0.7623, 0.9468], ["O", 0.857, 0.3762, 0.4748], ["O", 0.9236, 0.9178, 0.7001], ["O", 0.32, 0.6427, 0.934], ["O", 0.0367, 0.2374, 0.9446], ["O", 0.0116, 0.4925, 0.5136], ["O", 0.5854, 0.5112, 0.9012], ["O", 0.1847, 0.1698, 0.7984], ["O", 0.0012, 0.8293, 0.8577], ["O", 0.1461, 0.8928, 0.6914], ["O", 0.2549, 0.5107, 0.8167], ["O", 0.5873, 0.0532, 0.7296], ["Zr", 0.8743, 0.87, 0.5523], ["Zr", 0.1029, 0.9141, 0.9097], ["O", 0.0003, 0.5184, 0.5956], ["Zr", 0.1879, 0.5319, 0.7512], ["O", 0.0282, 0.0254, 0.7719], ["O", 0.5249, 0.72, 0.8614], ["O", 0.8233, 0.6067, 0.8649], ["Zr", 0.6395, 0.4491, 0.6561], ["O", 0.6611, 0.8314, 0.6878], ["O", 0.4918, 0.309, 0.6902], ["O", 0.4948, 0.9582, 0.9014]]}, "structure_after_r2scan": {"lattice_angstrom": [[11.361, 0.0, 0.0], [0.0, 11.361, 0.0], [0.0, 0.0, 30.509]], "sites_fractional": [["Ge", 0.027, 0.0372, 0.468], ["Ge", 0.2356, 0.2447, 0.466], ["Ge", 0.0214, 0.5198, 0.4559], ["Ge", 0.2489, 0.7537, 0.4659], ["Ge", 0.4972, 0.9994, 0.4691], ["Ge", 0.748, 0.26, 0.4674], ["Ge", 0.5257, 0.5186, 0.4671], ["Ge", 0.7252, 0.7318, 0.4586], ["Ge", 0.1275, 0.3726, 0.4158], ["Ge", 0.3699, 0.1222, 0.4224], ["Ge", 0.1271, 0.8842, 0.4219], ["Ge", 0.374, 0.6237, 0.4224], ["Ge", 0.6216, 0.3747, 0.4193], ["Ge", 0.8696, 0.127, 0.4229], ["Ge", 0.6154, 0.8782, 0.4183], ["Ge", 0.8703, 0.6237, 0.4163], ["Ge", 0.9962, 0.2472, 0.3729], ["Ge", 0.251, 0.0014, 0.3726], ["Ge", 0.9997, 0.7555, 0.3737], ["Ge", 0.2545, 0.5001, 0.3723], ["Ge", 0.4952, 0.2479, 0.374], ["Ge", 0.7506, 0.9983, 0.3738], ["Ge", 0.496, 0.7475, 0.3728], ["Ge", 0.7482, 0.4955, 0.3714], ["Ge", 0.125, 0.125, 0.3258], ["Ge", 0.375, 0.375, 0.3258], ["Ge", 0.125, 0.625, 0.3258], ["Ge", 0.375, 0.875, 0.3258], ["Ge", 0.625, 0.125, 0.3258], ["Ge", 0.875, 0.375, 0.3258], ["Ge", 0.625, 0.625, 0.3258], ["Ge", 0.875, 0.875, 0.3258], ["Ge", 0.0, 0.0, 0.2793], ["Ge", 0.25, 0.25, 0.2793], ["Ge", 0.0, 0.5, 0.2793], ["Ge", 0.25, 0.75, 0.2793], ["Ge", 0.5, 0.0, 0.2793], ["Ge", 0.75, 0.25, 0.2793], ["Ge", 0.5, 0.5, 0.2793], ["Ge", 0.75, 0.75, 0.2793], ["Ge", 0.125, 0.375, 0.2327], ["Ge", 0.375, 0.125, 0.2327], ["Ge", 0.125, 0.875, 0.2327], ["Ge", 0.375, 0.625, 0.2327], ["Ge", 0.625, 0.375, 0.2327], ["Ge", 0.875, 0.125, 0.2327], ["Ge", 0.625, 0.875, 0.2327], ["Ge", 0.875, 0.625, 0.2327], ["Ge", 0.0, 0.25, 0.1862], ["Ge", 0.25, 0.0, 0.1862], ["Ge", 0.0, 0.75, 0.1862], ["Ge", 0.25, 0.5, 0.1862], ["Ge", 0.5, 0.25, 0.1862], ["Ge", 0.75, 0.0, 0.1862], ["Ge", 0.5, 0.75, 0.1862], ["Ge", 0.75, 0.5, 0.1862], ["Ge", 0.125, 0.125, 0.1396], ["Ge", 0.375, 0.375, 0.1396], ["Ge", 0.125, 0.625, 0.1396], ["Ge", 0.375, 0.875, 0.1396], ["Ge", 0.625, 0.125, 0.1396], ["Ge", 0.875, 0.375, 0.1396], ["Ge", 0.625, 0.625, 0.1396], ["Ge", 0.875, 0.875, 0.1396], ["Ge", 0.9991, 0.0068, 0.0927], ["Ge", 0.253, 0.2448, 0.0912], ["Ge", 0.0011, 0.5012, 0.094], ["Ge", 0.2495, 0.7457, 0.0936], ["Ge", 0.4978, 0.0051, 0.0915], ["Ge", 0.7457, 0.2506, 0.0908], ["Ge", 0.4978, 0.4994, 0.0901], ["Ge", 0.7526, 0.7508, 0.0936], ["Ge", 0.123, 0.374, 0.0487], ["Ge", 0.3732, 0.1204, 0.0391], ["Ge", 0.1271, 0.8756, 0.0513], ["Ge", 0.3697, 0.6281, 0.0421], ["Ge", 0.6231, 0.3753, 0.041], ["Ge", 0.8764, 0.1336, 0.0433], ["Ge", 0.6291, 0.8808, 0.0487], ["Ge", 0.8888, 0.6343, 0.0477], ["Ge", 0.9808, 0.2851, 0.9976], ["Ge", 0.2601, 0.9641, 0.9993], ["Ge", 0.9917, 0.7829, 0.9998], ["Ge", 0.2445, 0.4881, 0.998], ["Ge", 0.4732, 0.2744, 0.9925], ["Ge", 0.7715, 0.9825, 0.0022], ["Ge", 0.528, 0.7348, 0.0047], ["Ge", 0.75, 0.5257, 0.0049], ["O", 0.6592, 0.2658, 0.8587], ["Zr", 0.3241, 0.7712, 0.7269], ["O", 0.3159, 0.3176, 0.5059], ["Zr", 0.0366, 0.214, 0.7613], ["O", 0.6835, 0.6106, 0.6289], ["Zr", 0.6755, 0.9809, 0.8929], ["O", 0.3035, 0.6981, 0.8566], ["Zr", 0.416, 0.8089, 0.5432], ["O", 0.2972, 0.1443, 0.9209], ["O", 0.9049, 0.4131, 0.979], ["O", 0.7377, 0.8287, 0.8821], ["Zr", 0.9016, 0.2748, 0.6467], ["Zr", 0.5266, 0.3875, 0.7544], ["O", 0.4835, 0.9991, 0.5305], ["Zr", 0.5982, 0.5961, 0.5671], ["Zr", 0.3957, 0.7834, 0.9113], ["Zr", 0.9549, 0.6738, 0.8291], ["O", 0.3601, 0.6029, 0.7523], ["O", 0.4087, 0.2272, 0.8434], ["Zr", 0.9638, 0.2097, 0.8769], ["O", 0.5231, 0.4521, 0.5197], ["O", 0.3972, 0.8496, 0.4778], ["Zr", 0.8759, 0.4022, 0.5401], ["O", 0.1766, 0.6603, 0.6127], ["Zr", 0.3748, 0.0852, 0.5929], ["Zr", 0.5774, 0.1423, 0.6702], ["O", 0.3205, 0.3969, 0.888], ["Zr", 0.0417, 0.0316, 0.6757], ["Zr", 0.6284, 0.1186, 0.5485], ["O", 0.5852, 0.0428, 0.8303], ["O", 0.6071, 0.4974, 0.7156], ["O", 0.1891, 0.8315, 0.7708], ["Zr", 0.3879, 0.3861, 0.5615], ["O", 0.2295, 0.479, 0.5653], ["O", 0.2229, 0.1597, 0.5765], ["O", 0.5803, 0.7856, 0.5758], ["O", 0.5546, 0.0382, 0.6132], ["O", 0.6237, 0.6365, 0.4884], ["O", 0.651, 0.272, 0.7647], ["O", 0.1516, 0.4717, 0.9479], ["Zr", 0.6689, 0.66, 0.8998], ["O", 0.0518, 0.5757, 0.8758], ["Zr", 0.2664, 0.3174, 0.8197], ["O", 0.176, 0.6672, 0.7095], ["O", 0.3663, 0.9568, 0.7314], ["O", 0.3313, 0.9074, 0.5896], ["O", 0.8836, 0.3599, 0.8903], ["O", 0.5553, 0.7435, 0.9469], ["Zr", 0.0579, 0.1187, 0.5715], ["Zr", 0.3097, 0.2786, 0.688], ["O", 0.3473, 0.3314, 0.7563], ["O", 0.3609, 0.7826, 0.6645], ["O", 0.1732, 0.138, 0.7112], ["O", 0.9482, 0.6725, 0.6773], ["Zr", 0.2284, 0.5564, 0.8883], ["O", 0.7322, 0.0367, 0.6627], ["O", 0.2699, 0.9117, 0.8896], ["O", 0.7089, 0.0349, 0.9535], ["Zr", 0.1641, 0.4668, 0.6289], ["O", 0.3111, 0.3494, 0.6259], ["O", 0.4276, 0.6377, 0.5512], ["O", 0.8165, 0.0726, 0.8642], ["O", 0.9808, 0.7261, 0.5624], ["O", 0.6955, 0.2645, 0.6474], ["O", 0.8299, 0.4453, 0.648], ["O", 0.1084, 0.9711, 0.6144], ["O", 0.1411, 0.9995, 0.9633], ["Zr", 0.8721, 0.6207, 0.6215], ["O", 0.5011, 0.4667, 0.8158], ["O", 0.9507, 0.2681, 0.5741], ["O", 0.5168, 0.2608, 0.9377], ["O", 0.5293, 0.4575, 0.6036], ["Zr", 0.2196, 0.0056, 0.7653], ["O", 0.7439, 0.9903, 0.5672], ["O", 0.7818, 0.0056, 0.7812], ["O", 0.9884, 0.9966, 0.5252], ["Zr", 0.4983, 0.958, 0.7772], ["O", 0.0387, 0.0419, 0.8714], ["O", 0.3525, 0.0004, 0.8122], ["O", 0.7746, 0.5361, 0.5577], ["O", 0.0654, 0.3282, 0.6491], ["O", 0.9485, 0.1058, 0.6259], ["Zr", 0.4247, 0.632, 0.815], ["O", 0.9072, 0.8003, 0.7819], ["Zr", 0.5242, 0.3554, 0.8809], ["Zr", 0.9221, 0.5045, 0.9178], ["Zr", 0.1169, 0.6191, 0.5462], ["Zr", 0.7179, 0.1684, 0.8105], ["O", 0.3324, 0.3575, 0.9806], ["Zr", 0.2163, 0.8208, 0.6319], ["Zr", 0.0265, 0.7607, 0.7266], ["O", 0.1248, 0.6353, 0.4741], ["O", 0.9116, 0.2144, 0.8102], ["Zr", 0.7573, 0.9473, 0.7165], ["O", 0.8168, 0.8026, 0.6103], ["O", 0.7987, 0.8063, 0.5009], ["O", 0.1203, 0.1516, 0.4923], ["O", 0.3562, 0.8631, 0.9738], ["O", 0.1097, 0.3683, 0.7711], ["O", 0.2348, 0.7582, 0.5256], ["O", 0.6213, 0.6132, 0.0158], ["Zr", 0.3861, 0.0621, 0.8737], ["O", 0.0405, 0.6144, 0.7746], ["O", 0.125, 0.2915, 0.8683], ["Zr", 0.6634, 0.8841, 0.6233], ["O", 0.6208, 0.1093, 0.482], ["O", 0.8783, 0.8813, 0.9817], ["O", 0.2257, 0.4428, 0.6934], ["O", 0.3852, 0.1289, 0.6566], ["O", 0.7364, 0.2574, 0.5279], ["O", 0.7807, 0.584, 0.9499], ["O", 0.4727, 0.7848, 0.7765], ["Zr", 0.9274, 0.9599, 0.8195], ["Zr", 0.2122, 0.2881, 0.9285], ["O", 0.4779, 0.22, 0.5684], ["O", 0.9371, 0.1852, 0.7057], ["O", 0.0566, 0.7596, 0.9477], ["O", 0.8599, 0.3755, 0.4747], ["O", 0.9275, 0.9132, 0.6999], ["O", 0.3201, 0.636, 0.9358], ["O", 0.0394, 0.2309, 0.9455], ["O", 0.0152, 0.4886, 0.5132], ["O", 0.5892, 0.5032, 0.9015], ["O", 0.1882, 0.1652, 0.7983], ["O", 0.0032, 0.8236, 0.8579], ["O", 0.1498, 0.8861, 0.6914], ["O", 0.2561, 0.5051, 0.8184], ["O", 0.5902, 0.0482, 0.7294], ["Zr", 0.8762, 0.8666, 0.5517], ["Zr", 0.1043, 0.9083, 0.9097], ["O", 0.0051, 0.5132, 0.5949], ["Zr", 0.1916, 0.5242, 0.752], ["O", 0.0326, 0.021, 0.7714], ["O", 0.5258, 0.7116, 0.8629], ["O", 0.8248, 0.6015, 0.8663], ["Zr", 0.6457, 0.446, 0.6553], ["O", 0.6641, 0.8281, 0.6866], ["O", 0.4925, 0.3014, 0.6918], ["O", 0.4971, 0.9525, 0.9021]]}, "definitions": "The barrier for holes is the channel's valence edge less the insulator's, and that for electrons is the insulator's conduction edge less the channel's. By our own rule, the glass's valence edge passes over one filled level for every 20 anions, which in oxides usually puts it 0.2 to 0.7 eV under the highest, and with nitrogen can put it further. Its conduction edge passes over up to as many empty levels that are spread over fewer than ten atoms.", "run_times": ["r²SCAN and HSE06 on the channel's crystal in our DFT code (8 atoms): 44 s on 16 vCPUs (Intel Xeon).", "melt, quench and vibrations of the glass with PET-MAD, 6 runs (99 atoms): 888 to 1,535 s each on 4 vCPUs (AMD EPYC, Intel Xeon).", "r²SCAN relaxation of the glass in our DFT code, 6 runs (99 atoms): 70 to 394 s each on 16 vCPUs (AMD EPYC, Intel Xeon).", "levels of the glass in our DFT code, once with HSE06 and twice with dielectric-dependent PBE0, 6 runs (99 atoms): 195 to 486 s each on 16 vCPUs (AMD EPYC, Intel Xeon).", "melt and quench of the insulator on the channel with PET-MAD, 10 runs (227 atoms): 571 to 2,848 s each on 16 vCPUs (AMD EPYC, Intel Xeon).", "r²SCAN relaxation of the stack in our DFT code, 10 runs (227 atoms): 217 to 574 s each on 16 vCPUs (AMD EPYC, Intel Xeon)."]}